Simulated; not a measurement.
{"formula": "TiVSb", "space_group": "Pmmn", "property": "optical response and colour of a metal", "method": {"name": "r²SCAN", "program": "dft", "known_error": "In our tests on 21 metals, its reflectance near 633 nm missed the measured one by 4 percentage points in the median, but by 19 to 28 in copper, TiN and AuAl₂, and in an earlier test by 38 in VN."}, "notes": ["The spectrum is that of independent particles, without local fields or spin–orbit coupling. The free electrons' damping isn't calculated, but taken as 0.1 eV. The transitions between bands are smeared by 0.1 eV, and their lifetimes, which would smooth peaks and dips, are left out.", "A reflectance is a flat surface's at normal incidence, and the colour is that of its mirror reflection in daylight. They and ε are means over polarisations. The film is free-standing and has that mean ε, and the sunlight is AM1.5G. The sphere is far smaller than the wavelength, and a value for a range is a mean over photon energy.", "These are the figures of the magnetic order that is given, and can change much with that order. The plasma energy and colour can be far off if the moments are false.", "The lowest plasmon is taken as the first energy at which ε₁ rises through zero with an ε₂ under 2, or under 5 if that zero is sharp. The strongest peak of energy loss can lie far higher. Over 8 eV ε₁ often grazes zero, so the plasmon can be many eV wide, and another zero could have counted. Its energy hasn't been tested against measurement.", "The remaining notes are on the crystal's structure and ground state.", "r²SCAN's large moments on V made several metals' volumes over 5% too large in our tests."], "caution": "The crystal's structure or ground state is in some doubt; see the notes after the results.", "structure": {"origin_choice": 2, "cell": {"a": 3.607, "b": 4.18, "c": 7.129}, "sites": [["Ti", "2a", 0.25, 0.25, 0.1644], ["V", "2b", 0.25, 0.75, 0.5168], ["Sb", "2a", 0.25, 0.25, 0.7743]], "relaxed_in": "r²SCAN", "starting_structure": "a calculated one from the Alexandria database"}, "values": {"unscreened_plasma_energy_of_free_electrons_eV": 1.54, "least_unscreened_plasma_energy_over_polarisations_eV": 1.26, "polarisation_of_plasmon_and_onset": "along a", "lowest_plasmon_eV": 18.02, "interband_onset_eV": null, "reflectance_percent": {"450 nm": 53, "550 nm": 51, "633 nm": 53, "650 nm": 54}, "permittivity_at_633_nm": {"ε1": 3.8, "ε2": 23}, "interband_ε2": {"0.5 eV": 41, "0.75 eV": 39, "1 eV": 34, "1.25 eV": 29, "1.5 eV": 27, "2 eV": 22, "3 eV": 12, "5 eV": 10}, "colour_CIELAB": {"L*": 77, "a*": 1, "b*": 0, "C*": 1}, "sunlight_absorbed_by_an_opaque_piece_percent": 46, "daylight_through_a_10_nm_film_percent": 22, "width_of_hyperbolic_range_eV": 0.0, "absorption_of_a_small_sphere_in_water_um2_per_um3": {"400 to 700 nm": 14, "700 to 1350 nm": 4.2}, "mean_interband_ε2_from_800_to_2500_nm": 33}, "ground_state": {"method": "r²SCAN", "program": "dft", "energy_above_hull_meV_per_atom": 20, "magnetic_order": "antiferromagnetic"}, "notes_on_the_results": {"notes": ["The free electrons' plasma energy is 1.54 eV (1.8 along a, 1.5 along b and 1.3 along c). The plasmon is given for light polarised along a, where the crystal conducts best. That polarisation's ε₁ first rises through zero at 0.29 eV, but with an ε₂ of 70 that is too damped to count as a plasmon. The lowest zero that is sharp, or has little loss, is the plasmon at 18.02 eV.", "For light polarised along a, the ε₂ of the transitions between bands is already over 1 at 0.3 eV, the lowest energy that is looked at, so no onset is given. A clear window, in which it stays under 1 just above the plasmon, is looked for only where the plasmon lies under 5 eV.", "The absorption of a small sphere of it in water has no strong, clear peak between 0.5 and 5 eV, but rises to 46 μm² per μm³ by 5 eV. The sphere's plasmon needs ε₁ near −3.5 and a small ε₂.", "From 4.90 eV to 6.13 eV, ε₁ is negative for one polarisation and positive for another, and that is the widest of several such stretches. But to count as hyperbolic it has to be larger in size than ε₂ in both, and no such range is 0.05 eV wide. Within that stretch it comes nearest at 5.52 eV, where ε is −0.91 + 8.1i along a, −2.0 + 8.5i along b and 2.5 + 7.7i along c.", "The remaining notes are on the crystal's structure and ground state.", "Only some starts reach its moments, and DFT often gives such a metal moments that the real one lacks, so this one's may not be real."]}, "run_times": {"this_property": ["r²SCAN single point with independent-particle optics (6 atoms, 800 k-points, 400-point k-mesh for the optics, 94 bands, k·p interpolation between the k-points, spin-polarised): 2.5 min on 4 vCPUs (AMD EPYC)."]}}